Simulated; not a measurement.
{"formula": "NiGeTaO6", "space_group": "P4_2nm", "property": "a calculation that gave no result", "of": {"calculation": "magnetocrystalline anisotropy", "settings": {"functional": "r2SCAN", "self-consistent": false}}, "method": {"name": "magnetocrystalline anisotropy, for the crystal as relaxed in r²SCAN+U (U = 2.4 eV on Ni)", "program": "dft"}, "notes": ["The remaining notes are on the crystal's structure and ground state.", "In our tests on oxides, the gap in r²SCAN with a U missed measured ones by 0.5 eV on average, and was about as often too wide as too narrow.", "r²SCAN+U can choose the wrong magnetic order, or give one to a crystal that really has none."], "caution": "The crystal's structure or ground state is in some doubt; see the notes after the results.", "structure": {"cell": {"a": 4.573, "c": 8.815}, "sites": [["Ni", "2a", 0, 0, 0], ["Ge", "2a", 0, 0, 0.3324], ["Ta", "2a", 0, 0, 0.6689], ["O", "4c", 0.1914, 0.1914, 0.4928], ["O", "4c", 0.1887, 0.1887, 0.1703], ["O", "4c", 0.2046, 0.2046, 0.8304]], "relaxed_in": "r²SCAN+U (U = 2.4 eV on Ni)", "starting_structure": "a calculated one from the Alexandria database"}, "ground_state": {"method": "r²SCAN+U", "program": "dft", "energy_above_hull_meV_per_atom": 99, "magnetic_order": "ferromagnetic"}, "notes_on_the_results": {"notes": ["The anisotropy is not settled, since second variation couldn't be solved, and self-consistent runs alone aren't made for an order of so low a symmetry. The finest k-mesh has 54 points, with a smearing of 0.05 eV.", "The remaining notes are on the crystal's structure and ground state.", "A distortion to a lower symmetry strains the crystal by up to 1.1% and shifts atoms by up to 0.07 Å, which is averaged out in the structure that is given."]}, "run_times": {"this_calculation": ["r²SCAN single point with force-theorem magnetic anisotropy, stopped by an error (36 atoms, 54 k-points, spin-polarised): 3.5 min on 16 vCPUs (AMD EPYC).", "r²SCAN single point (36 atoms, 54 k-points, spin-polarised): 2.0 min on 16 vCPUs (AMD EPYC).", "pymatgen, Ewald sums of magnetic dipoles: 1 s on 4 vCPUs (AMD EPYC).", "Together these used 87 vCPU-minutes."]}}